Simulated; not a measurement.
{"formula": "Na2PtH6", "space_group": "Fm-3m", "property": "point defect", "of": {"defect": "Na on Pt's site"}, "method": {"name": "r²SCAN supercell at one k-point, searched from several starting structures in PBEsol, corrected for its size, and set against HSE06's band edges", "program": "VASP 6.6.1, with our DFT code for the band edges and the permittivity, and pydefect 0.10.1 for the correction"}, "notes": ["The band edges are HSE06's, by our DFT code, 4.6 eV apart. Aligned by the mean electrostatic potential, HSE06's valence-band top lies 0.38 eV below r²SCAN's, and its conduction-band bottom 0.27 eV above r²SCAN's, whose gap is 3.95 eV with the supercell's settings. These values leave out spin–orbit coupling, which narrows the ground state's gap by 0.15 eV. Unless it is said below, a deep level stays put while those edges move, so its depth changes by that edge's shift.", "The remaining notes are on the crystal's structure and ground state.", "The gap in r²SCAN is typically 20 to 30% too narrow, by our tests.", "With spin–orbit coupling a gap in r²SCAN is usually too narrow, so it needn't be nearer the real one than the gap without."], "caution": "Some of these results are doubtful; see the notes after them.", "structure": {"cell": {"a": 7.266}, "sites": [["Na", "8c", 0.25, 0.25, 0.25], ["Pt", "4a", 0, 0, 0], ["H", "24e", 0.2251, 0, 0]], "relaxed_in": "r²SCAN", "starting_structure": "a calculated one from the Materials Project"}, "values": {"stable_charges": null, "transition_levels": null, "formation_energy_with_fermi_level_at_valence_band_top_eV": null, "formation_energy_with_fermi_level_in_mid_gap_eV": null}, "ground_state": {"method": "r²SCAN", "program": "our DFT code", "energy_above_hull_meV_per_atom": 0, "magnetic_order": "none"}, "notes_on_the_results": {"notes": ["Charges from +3 to −3 were calculated, in a supercell of 72 atoms whose images lie 10.3 Å apart. There, at one mean-value k-point, away from Γ, VASP relaxed 22 defect structures with PBEsol, and then, with r²SCAN, the best at each charge that the defect held. A relaxation stops, often at its first step in the second functional, once it is predicted to gain under 4 meV more in the first or 8 meV in the second, and that gain is counted. One that runs out of steps may have up to 50 meV left. The size correction (after Kumagai and Oba) uses a static permittivity of 6.6.", "The defect's levels aren't settled, since at a charge of +1 the whole cell rearranged. Started from the same rearrangement, the perfect supercell gains nothing that matters in PBEsol, so the rearrangement is the defect's own, and reaches too far for this cell.", "The study goes on without counting those runs of the defect, so none of the numbers below is settled. As the Fermi level rises through the gap, the defect's charge goes from +3 to +2, then +1, then −1. (+3/+2) lies 1.27 eV above the valence-band top and 3.34 eV below the conduction-band bottom. (+2/+1) lies 3.01 eV above the valence-band top and 1.59 eV below the conduction-band bottom. (+1/−1) lies 4.02 eV above the valence-band top and 0.59 eV below the conduction-band bottom. It takes more than one electron at once (negative U), and there the charge 0 lies 0.28 eV higher.", "At a charge of −1, it has 5 H at 1.99 to 2.36 Å, where Pt had 6 H at 1.64 Å (of which 1 H is now 2.86 Å away), and one H atom has moved 2.8 Å off its site, and two H have formed a bond of 0.77 Å. At a charge of +1, it has 4 H at 2.05 to 2.28 Å, where Pt had 6 H at 1.64 Å (of which 2 H are now 2.61 Å away), and lies 1.0 Å off the site, and 2 H atoms have moved 2.7 to 2.9 Å off their sites, and two H have formed a bond of 0.78 Å. At a charge of +2, with one unpaired electron and 52% of the atoms' spin on one Na, two Pt and two H, it has 5 H at 2.06 to 2.32 Å, where Pt had 6 H at 1.64 Å (of which 6 H are now 2.74 to 4.44 Å away), and lies 3.3 Å off the site, and 3 H atoms have moved 1.9 to 2.3 Å off their sites, and two H have formed a bond of 0.77 Å. At a charge of +3, it has 5 H at 2.05 to 2.48 Å, where Pt had 6 H at 1.64 Å (of which 5 H are now 2.56 to 4.10 Å away), and lies 3.2 Å off the site, and 2 H atoms have moved 2.8 to 3.0 Å off their sites, and two H have formed a bond of 0.78 Å.", "Formation energy, not settled: 1.78 eV with the Fermi level in mid-gap (−4.09 eV at the valence-band top and 3.62 eV at the conduction-band bottom), with chemical potentials, counted from the elements at 0 K, of −0.18 eV for Na and −1.20 eV for Pt, in equilibrium with solid Na₂PtH₄ from the Materials Project and solid NaH from the Materials Project. By these energies the crystal can't form from H₂ at 1000 K and 1 bar (−0.71 eV for H), so the growth that needs the least of that gas is taken, whether or not it is the best. Under the conditions that favour it least, it costs 1.27 eV more. Where the energy is below zero, the defect would form until it had moved the Fermi level.", "At a charge of +1 the defect can capture a hole from the valence-band top, which frees 3.01 eV. Its luminescence isn't settled, since its levels aren't, so these numbers are only for information. The atoms then rearrange, by 14.2 amu^½ Å in mass-weighted distance, and give 3.11 eV to phonons, which is more than that, so it gives off no light. Of that relaxation, 0.46 eV is the correction for the cell's size, mostly for the ions' polarisation beyond it. The motion and its forces are only those within the cell. An atom moves by 1.5 Å or more, so that distance is too long if a like site lies nearer. By the forces that set off that motion, the phonons' mean energy is 49 meV, and so the Huang–Rhys factor is 64. The two states' parabolas cross 0.00 eV up, which is the classical barrier to capture without light. Any error in HSE06's gap passes into these energies.", "At a charge of +2 and +1 at least one starting structure didn't settle, or rearranged the whole cell, and is left out.", "These further numbers aren't settled. Another state at a charge of +1 isn't counted, since the whole cell rearranged. If it is counted, then by r²SCAN's own states, at +3, +2, +1, 0, −1, −2 and −3, (+2/+1) lies 1.72 eV below the conduction-band bottom, and (+1/−1) lies 0.52 eV below the conduction-band bottom.", "At a charge of +2 and +3 it has moved so far that it is really an interstitial beside a vacancy. This Na has no valence electron left to give once the defect's charge is −3, so at −1, +1 and +3 the further holes are on the host's atoms. Only the nearest neighbours are listed, so longer bonds may be left out."], "on_the_method": {"known_error": "This sort of defect wasn't checked systematically, but donors' levels deeper than 0.1 eV were 0.4 eV from measured ones on average, and anion vacancies' 0.6 eV; formation energies were 0.5 eV off for Schottky and Frenkel pairs, nearly all in halides, and a like calculation of neutral oxygen vacancies was 0.8 eV off."}}, "run_times": {"this_property": ["Our DFT code, r²SCAN single point (9 atoms, 5×5×5 k-mesh): 3 s on 4 vCPUs (Intel Xeon 6975P-C).", "Our DFT code, HSE06 single point with band energies (9 atoms, 4×4×4 k-mesh, bands at 1 k-point): 6 s on 16 vCPUs (Intel Xeon).", "Our DFT code, r²SCAN single point with band energies (9 atoms, 6×6×6 k-mesh, bands at 4 k-points): 5 s on 4 vCPUs (Intel Xeon).", "Our DFT code, r²SCAN DFPT Γ-point phonons, permittivity and Born charges with their ground state (9 atoms, 5×5×5 k-mesh, further k-points of its own for the field's response): 14 s on 4 vCPUs (Intel Xeon).", "pydefect, finite-size charge corrections, 31 runs: 2 to 3 s each on 4 vCPUs (AMD EPYC), summing to 74 s.", "Its runs, timed or not, include those on the perfect crystal, and any on an element, but not those behind its hull of competing phases."]}}